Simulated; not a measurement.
{"formula": "YCoC", "space_group": "P4_2/mmc", "property": "phonon-limited electrical resistivity", "method": {"name": "An attempt at harmonic phonons and their coupling to each spin's electrons by linear response in PBEsol, without spin–orbit coupling", "program": "dft", "known_error": "It leaves out magnons and disorder of the spins, and in our tests it gave 0.24 to 0.79 times the measured resistivities of seven magnets that are ordered at 300 K, and Fe's current a polarisation of 21%, against 77% measured in a film (arXiv:2412.20531)."}, "notes": ["It's in PBEsol since we don't run r²SCAN's linear response on magnets.", "The remaining notes are on the crystal's structure and ground state.", "r²SCAN can give a metal moments that are too large, or that the real one lacks, and can choose the wrong order."], "caution": "Some of these results are doubtful; see the notes after them.", "values": {"resistivity_300K_microohm_cm": null}, "structure": {"cell": {"a": 3.632, "c": 6.946}, "sites": [["Y", "2e", 0, 0, 0.25], ["Co", "2b", 0.5, 0.5, 0], ["C", "2c", 0, 0.5, 0]], "relaxed_in": "r²SCAN", "starting_structure": "a calculated one from the Materials Project"}, "ground_state": {"method": "r²SCAN", "program": "dft", "energy_above_hull_meV_per_atom": 0, "magnetic_order": "antiferromagnetic"}, "notes_on_the_results": {"notes": ["No value is given. PBEsol loses or turns 74% of its moments, so the response would be of another state than the ground state's. Either state may be the real one.", "Its phonons are real at the calculated wavevectors but come out imaginary between them, which can be a sign of a nearly unstable crystal, or only of interpolating a magnet's phonons. One such is 2.3i meV, at q = (0.03, 0, 0.42) in the reciprocal axes of the cell that is given, as folded into the magnetic cell's zone, which may be a real instability or the interpolation's fault. No larger mesh was tried, by our limits on a calculation's memory and time.", "The run wasn't on the structure given, but on the one to which it relaxes again in PBEsol."]}, "run_times": {"this_property": ["PBEsol single point (24 atoms, 32 k-points, spin-polarised): 16 s on 4 vCPUs (AMD EPYC).", "PBEsol single point (24 atoms, 245 k-points, spin-polarised): 20 s on 16 vCPUs (AMD EPYC).", "PBEsol relaxation (24 atoms, 5×5×5 k-mesh, spin-polarised, 6 steps): 26 s on 16 vCPUs (AMD EPYC).", "PBEsol DFPT electron–phonon coupling with its ground state and Boltzmann resistivity, stopped early after an imaginary phonon (24 atoms, 72 k-points, 9-point q-mesh, spin-polarised): 3.0 h on 60 vCPUs (Intel Xeon).", "Together these used 178 vCPU-hours."]}}